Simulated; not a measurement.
{"formula": "ScFeRuP2", "space_group": "I-4m2", "property": "Bader charges", "method": {"name": "r²SCAN, with Bader's analysis of the density", "program": "our DFT code", "known_error": "In our tests on over 100 crystals, our DFT code's and VASP's mean charges of an element differed by 0.01 e in the median, and by about 0.3 e at most, in perchlorates, where our DFT code's match a calculation with all the electrons."}, "notes": ["A Bader charge is not an oxidation state: in a salt it's usually smaller, and in an alloy it also counts how the atoms share the space.", "Our own script averages the atoms' charges, and gives any maximum of the density on a bond between two like atoms of a non-metal or metalloid to those atoms.", "Electrons between the atoms, as in an electride, count as an atom's unless the density has a maximum there.", "The remaining notes are on the crystal's structure and ground state.", "r²SCAN puts the magnetic metals Cr, Fe and Co too low in energy beside many of their compounds, so one that has been made can seem unstable, most of all where that element is among its competing phases."], "structure": {"cell": {"a": 3.864, "c": 9.193}, "sites": [["Sc", "2a", 0, 0, 0], ["Fe", "2c", 0, 0.5, 0.25], ["Ru", "2d", 0, 0.5, 0.75], ["P", "4e", 0, 0, 0.3764]], "relaxed_in": "r²SCAN", "starting_structure": "a calculated one from the Alexandria database"}, "values": {"mean_charges_e": {"Sc": 1.63, "Fe": 0.1, "Ru": -0.45, "P": -0.64}, "mean_basin_volumes_Å3": {"Sc": 10.8, "Fe": 11.4, "Ru": 15.8, "P": 15.3}}, "ground_state": {"method": "r²SCAN", "program": "our DFT code", "energy_above_hull_meV_per_atom": 55, "magnetic_order": "none"}, "run_times": {"this_property": ["Our DFT code, r²SCAN single point with Bader charges (5 atoms, 1,600 k-points): 19 s on 4 vCPUs (AMD EPYC)."]}}